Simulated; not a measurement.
{"material": "amorphous Hf₀.₆P₀.₄O₁.₆N₀.₄ on 4H-SiC", "family": "amorphous insulators on GaN and silicon carbide", "design": {"channel": "4H-SiC", "host": "Hf", "guest": "P", "share": 0.4, "nitrogen": 0.2}, "what": "one periodic stack of amorphous Hf₀.₆P₀.₄O₁.₆N₀.₄ and 4H-SiC(0001), with two interfaces", "formula": "Hf21C120H24N16O65P14Si120", "method": "Quenched from the melt with the learned potential PET-MAD, and partly relaxed in r²SCAN with the channel's inner planes held. The barriers use this stack's line-up, HSE06 edges for the channel, and dielectric-dependent PBE0 edges for the vibrating glass. The channel is two mirrored halves, whose backs are capped with hydrogen and face each other across a gap.", "check_against_measurements": {"summary": "Barriers for holes were compared with 18 photoemission values from three groups, mostly of simple oxides on GaN. A change of insulator within one group's values was 0.63 eV off, against 1.03 eV for predicting no change, but among the metal oxides alone it was hardly better than predicting no change. Barriers for electrons failed the same check (1.6 eV off, no better than no change), and oxynitrides, the interface's own dipole and the other properties are unchecked.", "properties": {"barrier for holes": {"bar": "missed, with an error in a change of 0.63 eV, where 0.5 was allowed and predicting no change gives 1.03", "least_change_taken_as_resolved": "0.65 eV"}}, "failed": {"barrier for electrons": "an error in a change of 1.63 eV, against a bar of 0.50 and 1.60 for predicting no change"}}, "known_limit": "Against 12 measured cases on GaN and SiC, ten of this method's conduction edges were within about 0.8 eV, as often high as low. MgO's was about 3 eV too low, and that of an oxide of Al and Ti 1.5 eV too high. So a change in the barrier for electrons between insulators was no better than predicting none.", "caveats": ["By our own rule, a cell is partly crystallised if its cations' strongest Bragg peak is over half a perfect crystal's. Glassy ones have 0.15 to 0.4 of it, and some lie between.", "The hybrid's gaps of these glasses can miss those of real films by about 2 eV either way. Silica's is 9.9 eV against a measured 8.9 (Afanas'ev and Stesmans, 2000), and MgO's barriers on GaN are 2.3 eV for holes and 0.1 for electrons, against a measured 1.2 and 2.8 (Supardan and colleagues, 2019)."], "against_photoemission": "This very pair wasn't compared. In the check's HfO₂ on 4H-SiC, the insulator's conduction edge over the channel's valence edge is 0.23 eV above one group's measured value, and the barrier for holes is 0.57 eV above one group's measured value. Nitrogen moves the valence edge, and this design may miss by another amount.", "quench_ps": 13.8, "partly_crystallised": false, "strongest_bragg_peak_of_the_cations": 0.295, "barriers_ev": {"electrons": 1.568, "holes": 1.52}, "r2scan_gap_at_one_k_point_ev": 0.066, "largest_force_left_ev_angstrom": 0.243, "structure_from_learned_potential": {"lattice_angstrom": [[9.228, 5.328, 0.0], [-9.228, 5.328, 0.0], [0.0, 0.0, 47.166]], "sites_fractional": [["Si", 0.0003, 0.501, 0.5823], ["Si", 0.1709, 0.8413, 0.5828], ["Si", 0.0022, 0.0036, 0.5804], ["Si", 0.1694, 0.3364, 0.5821], ["Si", 0.3325, 0.6704, 0.5845], ["Si", 0.3406, 0.1724, 0.5803], ["Si", 0.5029, 0.5044, 0.5815], ["Si", 0.6682, 0.8378, 0.5806], ["Si", 0.5015, 0.0016, 0.5822], ["Si", 0.6692, 0.3353, 0.5818], ["Si", 0.834, 0.6729, 0.5834], ["Si", 0.8402, 0.1709, 0.5793], ["C", 0.1674, 0.6716, 0.5691], ["C", 0.3369, 0.0027, 0.5677], ["C", 0.1695, 0.1695, 0.5678], ["C", 0.3356, 0.505, 0.5688], ["C", 0.4993, 0.8346, 0.5686], ["C", 0.5045, 0.3388, 0.5669], ["C", 0.6689, 0.6706, 0.5679], ["C", 0.8363, 0.0022, 0.5667], ["C", 0.6687, 0.1675, 0.5676], ["C", 0.8352, 0.5054, 0.5691], ["C", 0.0023, 0.8361, 0.5685], ["C", 0.0044, 0.3378, 0.5669], ["Si", 0.1668, 0.6677, 0.5288], ["Si", 0.3339, 0.9999, 0.5279], ["Si", 0.167, 0.1674, 0.5279], ["Si", 0.3336, 0.5012, 0.5286], ["Si", 0.4991, 0.833, 0.5284], ["Si", 0.5009, 0.3345, 0.5277], ["Si", 0.667, 0.6669, 0.5281], ["Si", 0.8338, 0.0001, 0.5273], ["Si", 0.6664, 0.1666, 0.5279], ["Si", 0.8336, 0.5013, 0.5286], ["Si", 0.0004, 0.8332, 0.5283], ["Si", 0.0011, 0.3345, 0.5277], ["C", 0.1667, 0.5, 0.5144], ["C", 0.3333, 0.8333, 0.5144], ["C", 0.1667, 1.0, 0.5144], ["C", 0.3333, 0.3333, 0.5144], ["C", 0.5, 0.6667, 0.5144], ["C", 0.5, 0.1667, 0.5144], ["C", 0.6667, 0.5, 0.5144], ["C", 0.8333, 0.8333, 0.5144], ["C", 0.6667, 1.0, 0.5144], ["C", 0.8333, 0.3333, 0.5144], ["C", 0.0, 0.6667, 0.5144], ["C", 0.0, 0.1667, 0.5144], ["Si", 0.1667, 0.5, 0.4742], ["Si", 0.3333, 0.8333, 0.4742], ["Si", 0.1667, 1.0, 0.4742], ["Si", 0.3333, 0.3333, 0.4742], ["Si", 0.5, 0.6667, 0.4742], ["Si", 0.5, 0.1667, 0.4742], ["Si", 0.6667, 0.5, 0.4742], ["Si", 0.8333, 0.8333, 0.4742], ["Si", 0.6667, 1.0, 0.4742], ["Si", 0.8333, 0.3333, 0.4742], ["Si", 0.0, 0.6667, 0.4742], ["Si", 0.0, 0.1667, 0.4742], ["C", 0.1667, 0.6667, 0.4609], ["C", 0.3333, 0.0, 0.4609], ["C", 0.1667, 0.1667, 0.4609], ["C", 0.3333, 0.5, 0.4609], ["C", 0.5, 0.8333, 0.4609], ["C", 0.5, 0.3333, 0.4609], ["C", 0.6667, 0.6667, 0.4609], ["C", 0.8333, 0.0, 0.4609], ["C", 0.6667, 0.1667, 0.4609], ["C", 0.8333, 0.5, 0.4609], ["C", 0.0, 0.8333, 0.4609], ["C", 0.0, 0.3333, 0.4609], ["Si", 0.1667, 0.6667, 0.4209], ["Si", 0.3333, 0.0, 0.4209], ["Si", 0.1667, 0.1667, 0.4209], ["Si", 0.3333, 0.5, 0.4209], ["Si", 0.5, 0.8333, 0.4209], ["Si", 0.5, 0.3333, 0.4209], ["Si", 0.6667, 0.6667, 0.4209], ["Si", 0.8333, 0.0, 0.4209], ["Si", 0.6667, 0.1667, 0.4209], ["Si", 0.8333, 0.5, 0.4209], ["Si", 0.0, 0.8333, 0.4209], ["Si", 0.0, 0.3333, 0.4209], ["C", 1.0, 0.5, 0.4076], ["C", 0.1667, 0.8333, 0.4076], ["C", 0.0, 0.0, 0.4076], ["C", 0.1667, 0.3333, 0.4076], ["C", 0.3333, 0.6667, 0.4076], ["C", 0.3333, 0.1667, 0.4076], ["C", 0.5, 0.5, 0.4076], ["C", 0.6667, 0.8333, 0.4076], ["C", 0.5, 1.0, 0.4076], ["C", 0.6667, 0.3333, 0.4076], ["C", 0.8333, 0.6667, 0.4076], ["C", 0.8333, 0.1667, 0.4076], ["Si", 1.0, 0.5, 0.3675], ["Si", 0.1667, 0.8333, 0.3675], ["Si", 0.0, 0.0, 0.3675], ["Si", 0.1667, 0.3333, 0.3675], ["Si", 0.3333, 0.6667, 0.3675], ["Si", 0.3333, 0.1667, 0.3675], ["Si", 0.5, 0.5, 0.3675], ["Si", 0.6667, 0.8333, 0.3675], ["Si", 0.5, 1.0, 0.3675], ["Si", 0.6667, 0.3333, 0.3675], ["Si", 0.8333, 0.6667, 0.3675], ["Si", 0.8333, 0.1667, 0.3675], ["C", 0.1667, 0.6667, 0.3541], ["C", 0.3333, 0.0, 0.3541], ["C", 0.1667, 0.1667, 0.3541], ["C", 0.3333, 0.5, 0.3541], ["C", 0.5, 0.8333, 0.3541], ["C", 0.5, 0.3333, 0.3541], ["C", 0.6667, 0.6667, 0.3541], ["C", 0.8333, 0.0, 0.3541], ["C", 0.6667, 0.1667, 0.3541], ["C", 0.8333, 0.5, 0.3541], ["C", 0.0, 0.8333, 0.3541], ["C", 0.0, 0.3333, 0.3541], ["H", 0.1667, 0.6667, 0.3314], ["H", 0.3333, 0.0, 0.3314], ["H", 0.1667, 0.1667, 0.3314], ["H", 0.3333, 0.5, 0.3314], ["H", 0.5, 0.8333, 0.3314], ["H", 0.5, 0.3333, 0.3314], ["H", 0.6667, 0.6667, 0.3314], ["H", 0.8333, 0.0, 0.3314], ["H", 0.6667, 0.1667, 0.3314], ["H", 0.8333, 0.5, 0.3314], ["H", 0.0, 0.8333, 0.3314], ["H", 0.0, 0.3333, 0.3314], ["Si", 0.0013, 0.5048, 0.9999], ["Si", 0.1648, 0.8347, 0.001], ["Si", 0.9982, 0.0015, 0.0016], ["Si", 0.1717, 0.3446, 0.0001], ["Si", 0.3405, 0.6749, 0.0018], ["Si", 0.3302, 0.1721, 0.9989], ["Si", 0.5008, 0.5004, 0.9991], ["Si", 0.6613, 0.837, 0.999], ["Si", 0.4987, 0.0025, 0.0006], ["Si", 0.6703, 0.3363, 0.9992], ["Si", 0.8337, 0.6672, 0.9996], ["Si", 0.8406, 0.1666, 0.9988], ["C", 0.169, 0.6697, 0.0139], ["C", 0.3307, 0.0038, 0.0126], ["C", 0.1643, 0.1712, 0.0133], ["C", 0.3394, 0.5062, 0.014], ["C", 0.5015, 0.839, 0.0151], ["C", 0.5012, 0.3345, 0.0128], ["C", 0.6669, 0.6695, 0.0116], ["C", 0.8315, 1.0, 0.0135], ["C", 0.672, 0.169, 0.0117], ["C", 0.8347, 0.5026, 0.0138], ["C", 0.9987, 0.8349, 0.0136], ["C", 0.0002, 0.3369, 0.0125], ["Si", 0.167, 0.6672, 0.0537], ["Si", 0.3326, 0.0007, 0.0531], ["Si", 0.1664, 0.1676, 0.0533], ["Si", 0.3349, 0.5009, 0.0536], ["Si", 0.5004, 0.8342, 0.054], ["Si", 0.5002, 0.3336, 0.0529], ["Si", 0.6665, 0.6669, 0.0527], ["Si", 0.8325, 0.0001, 0.0534], ["Si", 0.6683, 0.1673, 0.0527], ["Si", 0.8334, 0.5003, 0.0534], ["Si", 0.9995, 0.8333, 0.0536], ["Si", 0.9994, 0.3337, 0.053], ["C", 0.1667, 0.5, 0.0666], ["C", 0.3333, 0.8333, 0.0666], ["C", 0.1667, 1.0, 0.0666], ["C", 0.3333, 0.3333, 0.0666], ["C", 0.5, 0.6667, 0.0666], ["C", 0.5, 0.1667, 0.0666], ["C", 0.6667, 0.5, 0.0666], ["C", 0.8333, 0.8333, 0.0666], ["C", 0.6667, 1.0, 0.0666], ["C", 0.8333, 0.3333, 0.0666], ["C", 0.0, 0.6667, 0.0666], ["C", 0.0, 0.1667, 0.0666], ["Si", 0.1667, 0.5, 0.1068], ["Si", 0.3333, 0.8333, 0.1068], ["Si", 0.1667, 1.0, 0.1068], ["Si", 0.3333, 0.3333, 0.1068], ["Si", 0.5, 0.6667, 0.1068], ["Si", 0.5, 0.1667, 0.1068], ["Si", 0.6667, 0.5, 0.1068], ["Si", 0.8333, 0.8333, 0.1068], ["Si", 0.6667, 1.0, 0.1068], ["Si", 0.8333, 0.3333, 0.1068], ["Si", 0.0, 0.6667, 0.1068], ["Si", 0.0, 0.1667, 0.1068], ["C", 0.1667, 0.6667, 0.1201], ["C", 0.3333, 0.0, 0.1201], ["C", 0.1667, 0.1667, 0.1201], ["C", 0.3333, 0.5, 0.1201], ["C", 0.5, 0.8333, 0.1201], ["C", 0.5, 0.3333, 0.1201], ["C", 0.6667, 0.6667, 0.1201], ["C", 0.8333, 0.0, 0.1201], ["C", 0.6667, 0.1667, 0.1201], ["C", 0.8333, 0.5, 0.1201], ["C", 0.0, 0.8333, 0.1201], ["C", 0.0, 0.3333, 0.1201], ["Si", 0.1667, 0.6667, 0.1602], ["Si", 0.3333, 0.0, 0.1602], ["Si", 0.1667, 0.1667, 0.1602], ["Si", 0.3333, 0.5, 0.1602], ["Si", 0.5, 0.8333, 0.1602], ["Si", 0.5, 0.3333, 0.1602], ["Si", 0.6667, 0.6667, 0.1602], ["Si", 0.8333, 0.0, 0.1602], ["Si", 0.6667, 0.1667, 0.1602], ["Si", 0.8333, 0.5, 0.1602], ["Si", 0.0, 0.8333, 0.1602], ["Si", 0.0, 0.3333, 0.1602], ["C", 1.0, 0.5, 0.1734], ["C", 0.1667, 0.8333, 0.1734], ["C", 0.0, 0.0, 0.1734], ["C", 0.1667, 0.3333, 0.1734], ["C", 0.3333, 0.6667, 0.1734], ["C", 0.3333, 0.1667, 0.1734], ["C", 0.5, 0.5, 0.1734], ["C", 0.6667, 0.8333, 0.1734], ["C", 0.5, 1.0, 0.1734], ["C", 0.6667, 0.3333, 0.1734], ["C", 0.8333, 0.6667, 0.1734], ["C", 0.8333, 0.1667, 0.1734], ["Si", 1.0, 0.5, 0.2135], ["Si", 0.1667, 0.8333, 0.2135], ["Si", 0.0, 0.0, 0.2135], ["Si", 0.1667, 0.3333, 0.2135], ["Si", 0.3333, 0.6667, 0.2135], ["Si", 0.3333, 0.1667, 0.2135], ["Si", 0.5, 0.5, 0.2135], ["Si", 0.6667, 0.8333, 0.2135], ["Si", 0.5, 1.0, 0.2135], ["Si", 0.6667, 0.3333, 0.2135], ["Si", 0.8333, 0.6667, 0.2135], ["Si", 0.8333, 0.1667, 0.2135], ["C", 0.1667, 0.6667, 0.2269], ["C", 0.3333, 0.0, 0.2269], ["C", 0.1667, 0.1667, 0.2269], ["C", 0.3333, 0.5, 0.2269], ["C", 0.5, 0.8333, 0.2269], ["C", 0.5, 0.3333, 0.2269], ["C", 0.6667, 0.6667, 0.2269], ["C", 0.8333, 0.0, 0.2269], ["C", 0.6667, 0.1667, 0.2269], ["C", 0.8333, 0.5, 0.2269], ["C", 0.0, 0.8333, 0.2269], ["C", 0.0, 0.3333, 0.2269], ["H", 0.1667, 0.6667, 0.2496], ["H", 0.3333, 0.0, 0.2496], ["H", 0.1667, 0.1667, 0.2496], ["H", 0.3333, 0.5, 0.2496], ["H", 0.5, 0.8333, 0.2496], ["H", 0.5, 0.3333, 0.2496], ["H", 0.6667, 0.6667, 0.2496], ["H", 0.8333, 0.0, 0.2496], ["H", 0.6667, 0.1667, 0.2496], ["H", 0.8333, 0.5, 0.2496], ["H", 0.0, 0.8333, 0.2496], ["H", 0.0, 0.3333, 0.2496], ["P", 0.0889, 0.2914, 0.8007], ["O", 0.5062, 0.8199, 0.8442], ["O", 0.4947, 0.2886, 0.9188], ["O", 0.5124, 0.5017, 0.616], ["Hf", 0.0043, 0.9935, 0.841], ["P", 0.0557, 0.8156, 0.7881], ["N", 0.0143, 0.5325, 0.9633], ["O", 0.489, 0.9962, 0.9669], ["P", 0.0379, 0.888, 0.6872], ["N", 0.3491, 0.1777, 0.6159], ["O", 0.0693, 0.1695, 0.9265], ["N", 0.9152, 0.7343, 0.7643], ["O", 0.4182, 0.5205, 0.7722], ["O", 0.7446, 0.5257, 0.7324], ["Hf", 0.1759, 0.8318, 0.8905], ["O", 0.9985, 0.8786, 0.8817], ["O", 0.1601, 0.6452, 0.6669], ["O", 0.9825, 0.1588, 0.818], ["O", 0.0002, 0.9999, 0.6158], ["Hf", 0.7825, 0.8156, 0.8929], ["O", 0.2611, 0.9242, 0.8546], ["O", 0.3571, 0.6936, 0.967], ["N", 0.0365, 0.932, 0.721], ["N", 0.1168, 0.698, 0.7945], ["P", 0.9979, 0.6688, 0.9526], ["N", 0.0035, 0.8507, 0.8158], ["N", 0.0321, 0.404, 0.7933], ["Hf", 0.6013, 0.2715, 0.7548], ["O", 0.5051, 0.9992, 0.6174], ["Hf", 0.6753, 0.9599, 0.7595], ["P", 0.0854, 0.5496, 0.7775], ["O", 0.6204, 0.6918, 0.8166], ["O", 0.8131, 0.3095, 0.6706], ["O", 0.4374, 0.5312, 0.8577], ["N", 0.6663, 0.7729, 0.6769], ["N", 0.8469, 0.6569, 0.9626], ["Hf", 0.6684, 0.6087, 0.6987], ["O", 0.7154, 0.6173, 0.9063], ["O", 0.3525, 0.6639, 0.8025], ["O", 0.6803, 0.937, 0.8033], ["O", 0.659, 0.943, 0.7157], ["O", 0.6808, 0.3501, 0.965], ["O", 0.6799, 0.4492, 0.6756], ["Hf", 0.8131, 0.842, 0.6419], ["Hf", 0.3003, 0.8188, 0.6497], ["O", 0.9818, 0.994, 0.9662], ["O", 0.6635, 0.2719, 0.715], ["Hf", 0.3864, 0.644, 0.8821], ["O", 0.3149, 0.1876, 0.9654], ["O", 0.8656, 0.9501, 0.7564], ["O", 0.5479, 0.1897, 0.6675], ["O", 0.7266, 0.0233, 0.6644], ["O", 0.9921, 0.988, 0.669], ["O", 0.2088, 0.411, 0.6764], ["Hf", 0.2798, 0.3133, 0.9366], ["O", 0.1664, 0.9512, 0.7719], ["P", 0.4674, 0.1438, 0.904], ["P", 0.649, 0.8375, 0.8293], ["P", 0.6827, 0.3077, 0.6835], ["N", 0.7738, 0.8907, 0.853], ["P", 0.3759, 0.6355, 0.7716], ["O", 0.2107, 0.1387, 0.8455], ["O", 0.5711, 0.7863, 0.9031], ["O", 0.9997, 0.4869, 0.6163], ["O", 0.3979, 0.2034, 0.7531], ["O", 0.9037, 0.736, 0.6822], ["O", 0.1325, 0.8125, 0.9659], ["O", 0.3038, 0.0312, 0.9084], ["N", 0.3152, 0.6731, 0.6205], ["P", 0.9364, 0.0747, 0.9444], ["Hf", 0.3877, 0.1383, 0.8361], ["O", 0.6433, 0.8472, 0.9653], ["P", 0.3037, 0.3576, 0.6897], ["Hf", 0.2049, 0.5552, 0.9407], ["Hf", 0.6913, 0.1593, 0.6367], ["O", 0.228, 0.3763, 0.8177], ["O", 0.6809, 0.8501, 0.6148], ["Hf", 0.1895, 0.1259, 0.7474], ["O", 0.8732, 0.1547, 0.9629], ["N", 0.4596, 0.4776, 0.6994], ["Hf", 0.1558, 0.4944, 0.6411], ["O", 0.2163, 0.2518, 0.7142], ["O", 0.0219, 0.6808, 0.9206], ["O", 0.9717, 0.5327, 0.7528], ["N", 0.1904, 0.928, 0.6737], ["O", 0.506, 0.4937, 0.9634], ["N", 0.2941, 0.4814, 0.9124], ["N", 0.663, 0.3208, 0.6174], ["P", 0.8778, 0.8357, 0.737], ["O", 0.8234, 0.9723, 0.9236], ["O", 0.4103, 0.9995, 0.8107], ["P", 0.8414, 0.5636, 0.7583], ["Hf", 0.3114, 0.8056, 0.8268], ["O", 0.4886, 0.3292, 0.8163], ["Hf", 0.654, 0.4849, 0.9389], ["P", 0.6248, 0.8962, 0.6839], ["O", 0.1836, 0.8705, 0.6177], ["Hf", 0.4451, 0.4859, 0.8178], ["O", 0.846, 0.1687, 0.6135], ["O", 0.7442, 0.4515, 0.7802], ["O", 0.6522, 0.1274, 0.7646], ["O", 0.5561, 0.0766, 0.9148], ["O", 0.2293, 0.6863, 0.866], ["O", 0.8316, 0.6976, 0.6179], ["Hf", 0.5159, 0.8832, 0.9364], ["O", 0.1688, 0.3391, 0.6162], ["O", 0.5031, 0.1835, 0.8726], ["N", 0.1907, 0.3834, 0.9652], ["O", 0.3137, 0.7647, 0.9177], ["Hf", 0.1814, 0.0583, 0.6415], ["O", 0.4842, 0.7741, 0.7568], ["O", 0.1253, 0.2309, 0.7734], ["Hf", 0.5078, 0.3423, 0.6381], ["O", 0.223, 0.5868, 0.757], ["O", 0.4683, 0.8583, 0.6773], ["O", 0.3162, 0.2549, 0.6664]]}, "structure_after_r2scan": {"lattice_angstrom": [[9.228, 5.328, 0.0], [-9.228, 5.328, 0.0], [0.0, 0.0, 47.166]], "sites_fractional": [["Si", 0.9984, 0.4974, 0.5826], ["Si", 0.1691, 0.8386, 0.5827], ["Si", 0.9988, 0.0, 0.5808], ["Si", 0.1675, 0.3333, 0.5819], ["Si", 0.3318, 0.667, 0.5844], ["Si", 0.3372, 0.1693, 0.5805], ["Si", 0.5018, 0.5014, 0.5815], ["Si", 0.6662, 0.8339, 0.5807], ["Si", 0.5006, 0.9987, 0.5825], ["Si", 0.6667, 0.3295, 0.5827], ["Si", 0.8323, 0.6701, 0.5831], ["Si", 0.8353, 0.1677, 0.5805], ["C", 0.1635, 0.6675, 0.569], ["C", 0.3351, 0.9991, 0.5678], ["C", 0.1656, 0.1657, 0.5677], ["C", 0.3333, 0.5007, 0.5686], ["C", 0.4969, 0.8311, 0.5685], ["C", 0.5016, 0.3347, 0.5672], ["C", 0.666, 0.6666, 0.5676], ["C", 0.8334, 0.9998, 0.5673], ["C", 0.6657, 0.1643, 0.5677], ["C", 0.8319, 0.5009, 0.5695], ["C", 0.0002, 0.8329, 0.5684], ["C", 0.0006, 0.3332, 0.5673], ["Si", 0.1668, 0.6674, 0.5286], ["Si", 0.3341, 0.0003, 0.5279], ["Si", 0.1668, 0.1669, 0.5278], ["Si", 0.3339, 0.5011, 0.5284], ["Si", 0.4992, 0.833, 0.5284], ["Si", 0.5012, 0.3341, 0.5277], ["Si", 0.6669, 0.6667, 0.528], ["Si", 0.8337, 0.0004, 0.5277], ["Si", 0.6663, 0.1662, 0.528], ["Si", 0.8332, 0.5005, 0.5287], ["Si", 0.0003, 0.8332, 0.5282], ["Si", 0.0006, 0.3338, 0.5279], ["C", 0.1667, 0.5, 0.5144], ["C", 0.3333, 0.8333, 0.5144], ["C", 0.1667, 1.0, 0.5144], ["C", 0.3333, 0.3333, 0.5144], ["C", 0.5, 0.6667, 0.5144], ["C", 0.5, 0.1667, 0.5144], ["C", 0.6667, 0.5, 0.5144], ["C", 0.8333, 0.8333, 0.5144], ["C", 0.6667, 1.0, 0.5144], ["C", 0.8333, 0.3333, 0.5144], ["C", 0.0, 0.6667, 0.5144], ["C", 0.0, 0.1667, 0.5144], ["Si", 0.1667, 0.5, 0.4742], ["Si", 0.3333, 0.8333, 0.4742], ["Si", 0.1667, 1.0, 0.4742], ["Si", 0.3333, 0.3333, 0.4742], ["Si", 0.5, 0.6667, 0.4742], ["Si", 0.5, 0.1667, 0.4742], ["Si", 0.6667, 0.5, 0.4742], ["Si", 0.8333, 0.8333, 0.4742], ["Si", 0.6667, 1.0, 0.4742], ["Si", 0.8333, 0.3333, 0.4742], ["Si", 0.0, 0.6667, 0.4742], ["Si", 0.0, 0.1667, 0.4742], ["C", 0.1667, 0.6667, 0.4609], ["C", 0.3333, 0.0, 0.4609], ["C", 0.1667, 0.1667, 0.4609], ["C", 0.3333, 0.5, 0.4609], ["C", 0.5, 0.8333, 0.4609], ["C", 0.5, 0.3333, 0.4609], ["C", 0.6667, 0.6667, 0.4609], ["C", 0.8333, 0.0, 0.4609], ["C", 0.6667, 0.1667, 0.4609], ["C", 0.8333, 0.5, 0.4609], ["C", 0.0, 0.8333, 0.4609], ["C", 0.0, 0.3333, 0.4609], ["Si", 0.1667, 0.6667, 0.4209], ["Si", 0.3333, 0.0, 0.4209], ["Si", 0.1667, 0.1667, 0.4209], ["Si", 0.3333, 0.5, 0.4209], ["Si", 0.5, 0.8333, 0.4209], ["Si", 0.5, 0.3333, 0.4209], ["Si", 0.6667, 0.6667, 0.4209], ["Si", 0.8333, 0.0, 0.4209], ["Si", 0.6667, 0.1667, 0.4209], ["Si", 0.8333, 0.5, 0.4209], ["Si", 0.0, 0.8333, 0.4209], ["Si", 0.0, 0.3333, 0.4209], ["C", 1.0, 0.5, 0.4076], ["C", 0.1667, 0.8333, 0.4076], ["C", 0.0, 0.0, 0.4076], ["C", 0.1667, 0.3333, 0.4076], ["C", 0.3333, 0.6667, 0.4076], ["C", 0.3333, 0.1667, 0.4076], ["C", 0.5, 0.5, 0.4076], ["C", 0.6667, 0.8333, 0.4076], ["C", 0.5, 1.0, 0.4076], ["C", 0.6667, 0.3333, 0.4076], ["C", 0.8333, 0.6667, 0.4076], ["C", 0.8333, 0.1667, 0.4076], ["Si", 1.0, 0.5, 0.3675], ["Si", 0.1667, 0.8333, 0.3675], ["Si", 0.0, 0.0, 0.3675], ["Si", 0.1667, 0.3333, 0.3675], ["Si", 0.3333, 0.6667, 0.3675], ["Si", 0.3333, 0.1667, 0.3675], ["Si", 0.5, 0.5, 0.3675], ["Si", 0.6667, 0.8333, 0.3675], ["Si", 0.5, 1.0, 0.3675], ["Si", 0.6667, 0.3333, 0.3675], ["Si", 0.8333, 0.6667, 0.3675], ["Si", 0.8333, 0.1667, 0.3675], ["C", 0.1667, 0.6667, 0.3541], ["C", 0.3333, 0.0, 0.3541], ["C", 0.1667, 0.1667, 0.3541], ["C", 0.3333, 0.5, 0.3541], ["C", 0.5, 0.8333, 0.3541], ["C", 0.5, 0.3333, 0.3541], ["C", 0.6667, 0.6667, 0.3541], ["C", 0.8333, 0.0, 0.3541], ["C", 0.6667, 0.1667, 0.3541], ["C", 0.8333, 0.5, 0.3541], ["C", 0.0, 0.8333, 0.3541], ["C", 0.0, 0.3333, 0.3541], ["H", 0.1667, 0.6667, 0.3314], ["H", 0.3333, 0.0, 0.3314], ["H", 0.1667, 0.1667, 0.3314], ["H", 0.3333, 0.5, 0.3314], ["H", 0.5, 0.8333, 0.3314], ["H", 0.5, 0.3333, 0.3314], ["H", 0.6667, 0.6667, 0.3314], ["H", 0.8333, 0.0, 0.3314], ["H", 0.6667, 0.1667, 0.3314], ["H", 0.8333, 0.5, 0.3314], ["H", 0.0, 0.8333, 0.3314], ["H", 0.0, 0.3333, 0.3314], ["Si", 0.9998, 0.5005, 1.0], ["Si", 0.1635, 0.8308, 0.0006], ["Si", 0.9964, 0.9975, 0.0014], ["Si", 0.1697, 0.3399, 1.0], ["Si", 0.3392, 0.6711, 0.0014], ["Si", 0.3292, 0.1675, 0.9988], ["Si", 0.4998, 0.4965, 0.9991], ["Si", 0.6606, 0.8324, 0.9991], ["Si", 0.4976, 0.9983, 0.9997], ["Si", 0.6691, 0.3321, 0.9993], ["Si", 0.8326, 0.6633, 0.9992], ["Si", 0.8382, 0.1623, 0.9988], ["C", 0.1684, 0.6666, 0.0136], ["C", 0.3303, 0.0001, 0.0121], ["C", 0.1633, 0.1672, 0.013], ["C", 0.3379, 0.5026, 0.0136], ["C", 0.5003, 0.8356, 0.0146], ["C", 0.5, 0.3309, 0.0127], ["C", 0.6661, 0.6659, 0.0114], ["C", 0.8305, 0.9966, 0.0134], ["C", 0.6699, 0.1649, 0.0114], ["C", 0.8334, 0.4991, 0.0137], ["C", 0.998, 0.8319, 0.0133], ["C", 0.9986, 0.3327, 0.0124], ["Si", 0.1671, 0.6668, 0.0535], ["Si", 0.3325, 0.9998, 0.0529], ["Si", 0.1661, 0.1669, 0.0531], ["Si", 0.3347, 0.5004, 0.0534], ["Si", 0.5001, 0.8337, 0.0538], ["Si", 0.4999, 0.3329, 0.0529], ["Si", 0.6664, 0.6662, 0.0526], ["Si", 0.8322, 0.9994, 0.0534], ["Si", 0.6679, 0.1663, 0.0526], ["Si", 0.8332, 0.4997, 0.0533], ["Si", 0.9993, 0.8328, 0.0534], ["Si", 0.9991, 0.3329, 0.053], ["C", 0.1667, 0.5, 0.0666], ["C", 0.3333, 0.8333, 0.0666], ["C", 0.1667, 1.0, 0.0666], ["C", 0.3333, 0.3333, 0.0666], ["C", 0.5, 0.6667, 0.0666], ["C", 0.5, 0.1667, 0.0666], ["C", 0.6667, 0.5, 0.0666], ["C", 0.8333, 0.8333, 0.0666], ["C", 0.6667, 1.0, 0.0666], ["C", 0.8333, 0.3333, 0.0666], ["C", 0.0, 0.6667, 0.0666], ["C", 0.0, 0.1667, 0.0666], ["Si", 0.1667, 0.5, 0.1068], ["Si", 0.3333, 0.8333, 0.1068], ["Si", 0.1667, 1.0, 0.1068], ["Si", 0.3333, 0.3333, 0.1068], ["Si", 0.5, 0.6667, 0.1068], ["Si", 0.5, 0.1667, 0.1068], ["Si", 0.6667, 0.5, 0.1068], ["Si", 0.8333, 0.8333, 0.1068], ["Si", 0.6667, 1.0, 0.1068], ["Si", 0.8333, 0.3333, 0.1068], ["Si", 0.0, 0.6667, 0.1068], ["Si", 0.0, 0.1667, 0.1068], ["C", 0.1667, 0.6667, 0.1201], ["C", 0.3333, 0.0, 0.1201], ["C", 0.1667, 0.1667, 0.1201], ["C", 0.3333, 0.5, 0.1201], ["C", 0.5, 0.8333, 0.1201], ["C", 0.5, 0.3333, 0.1201], ["C", 0.6667, 0.6667, 0.1201], ["C", 0.8333, 0.0, 0.1201], ["C", 0.6667, 0.1667, 0.1201], ["C", 0.8333, 0.5, 0.1201], ["C", 0.0, 0.8333, 0.1201], ["C", 0.0, 0.3333, 0.1201], ["Si", 0.1667, 0.6667, 0.1602], ["Si", 0.3333, 0.0, 0.1602], ["Si", 0.1667, 0.1667, 0.1602], ["Si", 0.3333, 0.5, 0.1602], ["Si", 0.5, 0.8333, 0.1602], ["Si", 0.5, 0.3333, 0.1602], ["Si", 0.6667, 0.6667, 0.1602], ["Si", 0.8333, 0.0, 0.1602], ["Si", 0.6667, 0.1667, 0.1602], ["Si", 0.8333, 0.5, 0.1602], ["Si", 0.0, 0.8333, 0.1602], ["Si", 0.0, 0.3333, 0.1602], ["C", 1.0, 0.5, 0.1734], ["C", 0.1667, 0.8333, 0.1734], ["C", 0.0, 0.0, 0.1734], ["C", 0.1667, 0.3333, 0.1734], ["C", 0.3333, 0.6667, 0.1734], ["C", 0.3333, 0.1667, 0.1734], ["C", 0.5, 0.5, 0.1734], ["C", 0.6667, 0.8333, 0.1734], ["C", 0.5, 1.0, 0.1734], ["C", 0.6667, 0.3333, 0.1734], ["C", 0.8333, 0.6667, 0.1734], ["C", 0.8333, 0.1667, 0.1734], ["Si", 1.0, 0.5, 0.2135], ["Si", 0.1667, 0.8333, 0.2135], ["Si", 0.0, 0.0, 0.2135], ["Si", 0.1667, 0.3333, 0.2135], ["Si", 0.3333, 0.6667, 0.2135], ["Si", 0.3333, 0.1667, 0.2135], ["Si", 0.5, 0.5, 0.2135], ["Si", 0.6667, 0.8333, 0.2135], ["Si", 0.5, 1.0, 0.2135], ["Si", 0.6667, 0.3333, 0.2135], ["Si", 0.8333, 0.6667, 0.2135], ["Si", 0.8333, 0.1667, 0.2135], ["C", 0.1667, 0.6667, 0.2269], ["C", 0.3333, 0.0, 0.2269], ["C", 0.1667, 0.1667, 0.2269], ["C", 0.3333, 0.5, 0.2269], ["C", 0.5, 0.8333, 0.2269], ["C", 0.5, 0.3333, 0.2269], ["C", 0.6667, 0.6667, 0.2269], ["C", 0.8333, 0.0, 0.2269], ["C", 0.6667, 0.1667, 0.2269], ["C", 0.8333, 0.5, 0.2269], ["C", 0.0, 0.8333, 0.2269], ["C", 0.0, 0.3333, 0.2269], ["H", 0.1667, 0.6667, 0.2496], ["H", 0.3333, 0.0, 0.2496], ["H", 0.1667, 0.1667, 0.2496], ["H", 0.3333, 0.5, 0.2496], ["H", 0.5, 0.8333, 0.2496], ["H", 0.5, 0.3333, 0.2496], ["H", 0.6667, 0.6667, 0.2496], ["H", 0.8333, 0.0, 0.2496], ["H", 0.6667, 0.1667, 0.2496], ["H", 0.8333, 0.5, 0.2496], ["H", 0.0, 0.8333, 0.2496], ["H", 0.0, 0.3333, 0.2496], ["P", 0.0703, 0.2584, 0.8008], ["O", 0.4954, 0.7887, 0.843], ["O", 0.497, 0.2732, 0.918], ["O", 0.5067, 0.4925, 0.6161], ["Hf", 0.9948, 0.9613, 0.8414], ["P", 0.0333, 0.7787, 0.7883], ["N", 0.0132, 0.5261, 0.9631], ["O", 0.4888, 0.9868, 0.9657], ["P", 0.0173, 0.8617, 0.6861], ["N", 0.3402, 0.1696, 0.6161], ["O", 0.0605, 0.1587, 0.9261], ["N", 0.8959, 0.6929, 0.7634], ["O", 0.4166, 0.4966, 0.7712], ["O", 0.779, 0.5181, 0.7233], ["Hf", 0.1801, 0.8108, 0.8908], ["O", 0.9929, 0.865, 0.8811], ["O", 0.1595, 0.635, 0.6672], ["O", 0.9719, 0.131, 0.8198], ["O", 0.9956, 0.9936, 0.616], ["Hf", 0.776, 0.7987, 0.8934], ["O", 0.2641, 0.9024, 0.8539], ["O", 0.3547, 0.685, 0.9661], ["N", 0.0103, 0.8899, 0.72], ["N", 0.1067, 0.6698, 0.7937], ["P", 0.9958, 0.6617, 0.9525], ["N", 0.9814, 0.8087, 0.8167], ["N", 0.0172, 0.3758, 0.796], ["Hf", 0.54, 0.2107, 0.7666], ["O", 0.5016, 0.9933, 0.6178], ["Hf", 0.6586, 0.9275, 0.7592], ["P", 0.0712, 0.5166, 0.7785], ["O", 0.6077, 0.6572, 0.8159], ["O", 0.7615, 0.2641, 0.6793], ["O", 0.4201, 0.494, 0.8555], ["N", 0.6451, 0.7421, 0.6764], ["N", 0.8446, 0.65, 0.9619], ["Hf", 0.649, 0.5828, 0.6999], ["O", 0.7114, 0.6006, 0.9056], ["O", 0.3422, 0.6326, 0.8022], ["O", 0.667, 0.9019, 0.8023], ["O", 0.6508, 0.9204, 0.715], ["O", 0.6787, 0.3421, 0.965], ["O", 0.6359, 0.4098, 0.6771], ["Hf", 0.8029, 0.8272, 0.6429], ["Hf", 0.2936, 0.8117, 0.6506], ["O", 0.9755, 0.9855, 0.9658], ["O", 0.5875, 0.2397, 0.7203], ["Hf", 0.3819, 0.6175, 0.8807], ["O", 0.3132, 0.1785, 0.9649], ["O", 0.8493, 0.9129, 0.7561], ["O", 0.5082, 0.1532, 0.6682], ["O", 0.7244, 0.9955, 0.6633], ["O", 0.9818, 0.9729, 0.6693], ["O", 0.1936, 0.393, 0.6769], ["Hf", 0.2704, 0.2974, 0.9367], ["O", 0.1358, 0.9171, 0.772], ["P", 0.4685, 0.1299, 0.9031], ["P", 0.6384, 0.8044, 0.8286], ["P", 0.6249, 0.2637, 0.6894], ["N", 0.7625, 0.8595, 0.8522], ["P", 0.3634, 0.6039, 0.7713], ["O", 0.2055, 0.1113, 0.8415], ["O", 0.5636, 0.7633, 0.9023], ["O", 0.997, 0.4817, 0.6166], ["O", 0.3514, 0.1613, 0.7532], ["O", 0.8819, 0.7162, 0.6774], ["O", 0.1297, 0.8058, 0.9653], ["O", 0.3045, 0.0156, 0.9068], ["N", 0.3086, 0.6642, 0.6202], ["P", 0.9279, 0.0647, 0.9442], ["Hf", 0.3799, 0.1074, 0.8356], ["O", 0.6424, 0.838, 0.9651], ["P", 0.2827, 0.3348, 0.6913], ["Hf", 0.2004, 0.5441, 0.9405], ["Hf", 0.6782, 0.1429, 0.6409], ["O", 0.2227, 0.3407, 0.8135], ["O", 0.674, 0.8385, 0.6147], ["Hf", 0.149, 0.0864, 0.7469], ["O", 0.8676, 0.1472, 0.9624], ["N", 0.4363, 0.457, 0.7026], ["Hf", 0.1511, 0.4842, 0.6414], ["O", 0.188, 0.2193, 0.7135], ["O", 0.0205, 0.6712, 0.9203], ["O", 0.9594, 0.4929, 0.7533], ["N", 0.1725, 0.9061, 0.6732], ["O", 0.5044, 0.4871, 0.9631], ["N", 0.2877, 0.4661, 0.912], ["N", 0.6512, 0.3068, 0.6185], ["P", 0.8567, 0.7922, 0.738], ["O", 0.815, 0.9621, 0.9232], ["O", 0.3998, 0.9739, 0.8076], ["P", 0.8299, 0.5252, 0.753], ["Hf", 0.3027, 0.7776, 0.8258], ["O", 0.4818, 0.2837, 0.8078], ["Hf", 0.6494, 0.4726, 0.9393], ["P", 0.6165, 0.8736, 0.6837], ["O", 0.1812, 0.864, 0.6175], ["Hf", 0.4365, 0.4499, 0.8158], ["O", 0.8307, 0.1668, 0.6149], ["O", 0.7118, 0.4157, 0.7722], ["O", 0.6287, 0.0891, 0.7639], ["O", 0.5569, 0.0609, 0.9128], ["O", 0.2245, 0.6618, 0.8648], ["O", 0.8269, 0.6898, 0.6173], ["Hf", 0.5155, 0.8694, 0.9364], ["O", 0.1657, 0.3331, 0.6161], ["O", 0.5003, 0.1701, 0.8714], ["N", 0.1863, 0.374, 0.9646], ["O", 0.3102, 0.7525, 0.9163], ["Hf", 0.1716, 0.0451, 0.6422], ["O", 0.4656, 0.7436, 0.7558], ["O", 0.084, 0.1947, 0.7718], ["Hf", 0.4979, 0.3354, 0.6392], ["O", 0.207, 0.5459, 0.7578], ["O", 0.4654, 0.8502, 0.6763], ["O", 0.3035, 0.2419, 0.6666]]}, "definitions": "The barrier for holes is the channel's valence edge less the insulator's, and that for electrons is the insulator's conduction edge less the channel's. By our own rule, the glass's valence edge passes over one filled level for every 20 anions, which in oxides usually puts it 0.2 to 0.7 eV under the highest, and with nitrogen can put it further. Its conduction edge passes over up to as many empty levels that are spread over fewer than ten atoms.", "run_times": ["r²SCAN and HSE06 on the channel's crystal (8 atoms): 8 s on 16 vCPUs (Intel Xeon).", "melt, quench and vibrations of the glass with PET-MAD, 6 runs (105 atoms): 965 to 1,811 s each on 4 vCPUs (AMD EPYC, Intel Xeon).", "r²SCAN relaxation of the glass in the DFT code, 6 runs (105 atoms): 130 to 598 s each on 16 vCPUs (AMD EPYC, Intel Xeon).", "levels of the glass in the DFT code, once with HSE06 and twice with dielectric-dependent PBE0, 6 runs (105 atoms): 402 to 1,200 s each on 16 vCPUs (AMD EPYC, Intel Xeon).", "melt and quench of the insulator on the channel with PET-MAD, 10 runs (284 atoms): 793 to 1,548 s each on 16 vCPUs (AMD EPYC, Intel Xeon).", "r²SCAN relaxation of the stack in the DFT code, 10 runs (380 atoms): 249 to 449 s each on 16 vCPUs (AMD EPYC, Intel Xeon)."]}